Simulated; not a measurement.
{"formula": "Rh2TaGe", "space_group": "I4/mmm", "property": "plasma frequency and Fermi velocity", "method": {"name": "r²SCAN", "program": "The DFT code and BoltzTraP2 26.3.1", "known_error": "In our tests on 28 metals, its plasma frequencies missed the measured ones by 13% in the median and were mostly too high, most of all in the magnets Fe and FeSn, at 1.7 and 2.6 times the measured."}, "notes": ["BoltzTraP2 interpolated the bands from 725 irreducible k-points. The sums over the Fermi surface are at 300 K, without spin–orbit coupling. The plasma frequency is Drude's, unscreened. All electrons are taken to have one mean free path λ, which isn't calculated. Correlations that make electrons heavier are left out."], "structure": {"cell": {"a": 3.911, "c": 7.69}, "sites": [["Rh", "4d", 0, 0.5, 0.25], ["Ta", "2a", 0, 0, 0], ["Ge", "2b", 0, 0, 0.5]], "relaxed_in": "r²SCAN", "starting_structure": "a calculated one from the Alexandria database"}, "values": {"plasma_frequency_eV": 4.35, "rms_fermi_velocity_1e5_m_per_s": 4.53, "resistivity_times_mean_free_path_1e-16_ohm_m2": 12.6, "lowest_plasma_frequency_eV": 4.17, "highest_plasma_frequency_eV": 4.69, "resistivity_times_mean_free_path_along_best_axis_1e-16_ohm_m2": 12.2, "resistivity_times_mean_free_path_along_worst_axis_1e-16_ohm_m2": 13.4}, "ground_state": {"method": "r²SCAN", "program": "dft", "energy_above_hull_meV_per_atom": 70, "magnetic_order": "none"}, "notes_on_the_results": {"notes": ["The plasma frequency is 4.17 eV in the ab plane and 4.69 along c, with a root mean square of 4.35. On their own k-mesh, these sums have 0.52 states per eV and atom at the Fermi level.", "The resistivity times λ is 12.2 × 10⁻¹⁶ Ω m² in the ab plane and 13.4 along c, with a harmonic mean of 12.6."]}, "run_times": {"this_property": ["r²SCAN single point with band energies, 5 runs (4 atoms, 800 k-points): from 8 s (bands at 114 k-points) to 17 s (bands at 301 k-points) on 4 vCPUs (AMD EPYC), summing to 63 s.", "BoltzTraP2, band interpolation and Boltzmann transport, 3 runs (4 atoms, 4 bands): from 5 s (114 irreducible k-points) to 10 s (725 irreducible k-points) on 4 vCPUs (AMD EPYC), summing to 21 s.", "Together these used 5.6 vCPU-minutes."]}}